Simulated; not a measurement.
{"formula": "KCu2IBr2", "space_group": "P2_1/m", "property": "orbital make-up of the electronic states", "method": {"name": "r²SCAN+rVV10, with Löwdin's projections of the states", "program": "our DFT code", "known_error": "In our tests on 61 crystals, our DFT code and VASP agreed within 0.05 eV on a centre and 1 point on a share nine times in ten, but another choice of orbitals often changes a share by 10 to 60% of itself, and typically moves a centre by 0.1 eV, or by 0.3 for an early metal's d and 0.7 for a metal's p."}, "notes": ["Our DFT code projects the states on free atoms' orbitals, made orthogonal by Löwdin's method, and our own script averages over energy, so counts and shares are approximate.", "A shell's centre is the mean energy of the middle 80% of its filled states, over all its element's atoms, and its marks are the means around their 10% and 90% points. Its count includes its share of the bonds, so a formally empty shell has one too.", "Energies are from the valence-band top, and states are counted down to −12 eV, or −17 for K 3p, I 5p and Br 4p. A shell may have gaps between its marks, so its centre is a mean and needn't be a level. Weight in a distant band can pull a mark far out, and the centre too.", "The shares of the highest filled and the lowest empty state are means over any states that are degenerate with them. Those within 0.3 eV can differ, since a flatter band nearby can outweigh that state.", "These states are calculated without spin–orbit coupling, which would split Br 4p and I 5p.", "The remaining notes are on the crystal's structure and ground state.", "r²SCAN binds monovalent Cu in halides too weakly against divalent Cu and the metal, by 0.3 to 0.5 eV for each Cu atom in our tests against measurement. So it makes the real CuCl, CuBr and CuI unstable, and halides with less Cu too stable.", "r²SCAN+rVV10 puts Cu's and Ag's filled d levels too high, so such a compound's gap is typically 1 to 2 eV too narrow, and can close."], "caution": "Some of these results are doubtful; see the notes after them.", "structure": {"cell": {"a": 7.692, "b": 5.286, "c": 8.548, "beta": 110.22}, "sites": [["K", "2e", 0.1736, 0.25, 0.3646], ["Cu", "4f", 0.3907, 0.4996, 0.8482], ["I", "2e", 0.708, 0.25, 0.9246], ["Br", "2e", 0.0994, 0.25, 0.7191], ["Br", "2e", 0.6091, 0.25, 0.3976]], "relaxed_in": "r²SCAN+rVV10", "starting_structure": "a calculated one from the Open Quantum Materials Database"}, "values": {"filled_shells": {"K 3p": {"electrons_per_atom": 6.0, "centre_eV": -13.52, "lower_mark_eV": -13.6, "upper_mark_eV": -13.4}, "Cu 3d": {"electrons_per_atom": 9.8, "centre_eV": -1.32, "lower_mark_eV": -3.2, "upper_mark_eV": -0.3}, "I 5p": {"electrons_per_atom": 5.4, "centre_eV": -3.32, "lower_mark_eV": -5.1, "upper_mark_eV": -0.4}, "Br 4p": {"electrons_per_atom": 5.6, "centre_eV": -2.95, "lower_mark_eV": -4.4, "upper_mark_eV": -0.7}}, "shares_within_0.3_eV_of_the_valence_band_top_percent": {"Cu 3d": 63, "Br 4p": 18, "I 5p": 17, "the rest": 1}, "shares_within_0.3_eV_of_the_conduction_band_bottom_percent": {"I 5p": 15, "Br 4p": 5, "Cu 3d": 4, "the rest": 77}, "shares_of_the_highest_filled_state_percent": {"Cu 3d": 52, "I 5p": 34, "Br 4p": 12, "the rest": 2}, "shares_of_the_lowest_empty_state_percent": {"I 5p": 13, "Cu 3d": 4, "Br 4p": 3, "the rest": 81}}, "ground_state": {"method": "r²SCAN+rVV10", "program": "our DFT code", "energy_above_hull_meV_per_atom": 12, "magnetic_order": "none"}, "notes_on_the_results": {"notes": ["The highest energy at which K 3p holds most of the states is −13.42 eV, with no empty range between that and the next filled states.", "The rest of the states lies in shells that aren't named, such as most elements' outer s, or in no orbital, as between the atoms. At the conduction-band bottom it is so large that the named shells are a poor description. Most metals' empty p shells aren't projected on, so their neighbours' counts and shares take in part of that weight."]}, "run_times": {"this_property": ["Our DFT code, r²SCAN+rVV10 single point with density of states (12 atoms, 60 k-points, 616-point k-mesh for the density of states): 91 s on 16 vCPUs (Intel Xeon)."]}}